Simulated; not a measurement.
{"formula": "CrUF6", "space_group": "C2/m", "property": "orbital make-up of the electronic states", "method": {"name": "r²SCAN+U (U = 1 eV on Cr and 1 eV on uranium), with Löwdin's projections of the states", "program": "dft", "known_error": "We haven't tested it with a U on an f shell, and without a U another choice of orbitals often changes a share by 10 to 60% of itself, and typically moves a centre by 0.1 eV, or by 0.3 for an early metal's d and 0.7 for a metal's p."}, "notes": ["The DFT code projects the states on free atoms' orbitals, made orthogonal by Löwdin's method, and our own script averages over energy, so counts and shares are approximate.", "A shell's centre is the mean energy of the middle 80% of its filled states, over all its element's atoms, and its marks are the means around their 10% and 90% points. Its count includes its share of the bonds, so a formally empty shell has one too.", "What a shell has below the lowest energy that is counted, as in the 2s bands of N, O and F, is left out, so its count can be short.", "Energies are from the valence-band top, and states are counted down to −12 eV. A shell may have gaps between its marks, so its centre is a mean and needn't be a level. Weight in a distant band can pull a mark far out, and the centre too.", "The U lowers the filled states of the shell that it acts on and raises the empty ones, so these figures depend on its size.", "In reality the 5f states of U are much changed by spin–orbit coupling and by correlation, which are left out, so their figures are only a rough guide.", "The shares of the highest filled and the lowest empty state are means over any states that are degenerate with them. Those within 0.3 eV can differ, since a flatter band nearby can outweigh that state.", "The rest of the states lies in shells that aren't named, such as most elements' outer s, or in no orbital, as between the atoms. Most metals' empty p shells aren't projected on, so their neighbours' counts and shares take in part of that weight.", "The d shell of U is wide enough to take in part of the neighbours' states, so its weight in the filled states can be too high.", "The remaining notes are on the crystal's structure and ground state.", "The ground state's moments on uranium are the spins alone, without the orbital moments that spin–orbit coupling brings. The real moments on uranium, and their order, may be quite different, or they may vanish.", "In our tests on five chlorides and bromides, the gap in r²SCAN with a U was up to 1.5 eV too narrow. We have tested no fluoride, whose gap may be several eV too narrow.", "r²SCAN+U can choose the wrong magnetic order, or give one to a crystal that really has none.", "With a U, an order of the d orbitals can distort a crystal far more than it really does."], "caution": "The crystal's structure or ground state is in some doubt; see the notes after the results.", "structure": {"cell": {"a": 10.32, "b": 5.922, "c": 5.854, "beta": 124.08}, "sites": [["Cr", "2a", 0, 0, 0], ["U", "2d", 0, 0.5, 0.5], ["F", "4i", 0.2569, 0, 0.3472], ["F", "8j", 0.0413, 0.2371, 0.8084]], "relaxed_in": "r²SCAN+U (U = 1 eV on Cr and 1 eV on uranium)", "starting_structure": "a calculated one from the Alexandria database"}, "values": {"filled_shells": {"Cr 3d": {"electrons_per_atom": 4.2, "centre_eV": -2.06, "lower_mark_eV": -6.9, "upper_mark_eV": -0.1}, "U 6d": {"electrons_per_atom": 1.1, "centre_eV": -6.97, "lower_mark_eV": -8.0, "upper_mark_eV": -5.8}, "U 5f": {"electrons_per_atom": 2.7, "centre_eV": -2.12, "lower_mark_eV": -6.5, "upper_mark_eV": -0.9}, "F 2p": {"electrons_per_atom": 5.5, "centre_eV": -6.35, "lower_mark_eV": -7.6, "upper_mark_eV": -5.5}}, "shares_within_0.3_eV_of_the_valence_band_top_percent": {"Cr 3d": 73, "U 5f": 13, "F 2p": 7, "U 6d": 1, "the rest": 7}, "shares_within_0.3_eV_of_the_conduction_band_bottom_percent": {"U 5f": 82, "F 2p": 9, "Cr 3d": 7, "the rest": 2}, "shares_of_the_highest_filled_state_percent": {"Cr 3d": 83, "F 2p": 10, "U 6d": 1, "the rest": 6}, "shares_of_the_lowest_empty_state_percent": {"U 5f": 88, "F 2p": 9, "the rest": 3}, "other_spins_edge_below_the_valence_band_top_eV": 5.28, "other_spins_edge_above_the_conduction_band_bottom_eV": 0.94, "top_and_bottom_have_opposite_spins": false}, "ground_state": {"method": "r²SCAN+U", "program": "dft", "energy_above_hull_meV_per_atom": 85, "magnetic_order": "ferromagnetic"}, "notes_on_the_results": {"notes": ["The remaining notes are on the crystal's structure and ground state.", "The crystal's relaxation moved far from the starting structure.", "The crystal's relaxation began in space group I4/mmm with 8 atoms in the primitive cell, and didn't keep that symmetry.", "The electrons with a U may settle in several states, and this is the lowest that a search found in this cell."]}, "run_times": {"this_property": ["r²SCAN+U single point with density of states (8 atoms, 294 k-points, 2,028-point k-mesh for the density of states, spin-polarised): 35 s on 16 vCPUs (AMD EPYC)."]}}